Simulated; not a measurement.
{"formula": "Ba4CaMn2MoO12", "space_group": "R3m", "property": "dielectric response", "method": {"name": "r²SCAN+U (U = 1.7 eV on Mn and 2.7 eV on Mo) finite displacements for the vibrations and the Born charges, by forces and Berry phases, and HSE06 perturbation theory for the electronic permittivity, at 0 K, in its magnetic order and averaged over that order's domains", "program": "dft", "known_error": "In our tests of this method on magnetic insulators in which HSE06 gave a value, most of them with a U, the electronic permittivity was typically 5% from the measured one (12 crystals, whose mean errors reached 10%), and the static one typically 7% (15, many measured at room temperature, whose mean errors reached 21%)."}, "notes": ["Perturbation theory here doesn't take r²SCAN with spin, so the electronic permittivity is HSE06's, on the same structure.", "The indices and the reflectance, at normal incidence, hold well below the gap and above the vibrations, and the polarisability is by Clausius and Mossotti's relation. A single permittivity is a mean over directions, and the single index and the reflectance follow from the mean electronic permittivity. The principal indices are listed lowest first, and the birefringence is their spread.", "Tensors have x along a and y in the plane of a and b, and a Born tensor is that of the atom at its site's listed position, with a row for each direction of the field. An element's sites are numbered in the structure's order.", "The listed frequencies are harmonic, at Γ and transverse, with each degenerate set given once. Stability away from Γ wasn't calculated.", "The static permittivity is for a cell that keeps its shape, so it leaves out any part from a piezoelectric strain.", "The remaining notes are on the crystal's structure and ground state.", "In our tests on oxides, the gap in r²SCAN with a U missed measured ones by 0.5 eV on average, and was about as often too wide as too narrow.", "r²SCAN+U can choose the wrong magnetic order, or give one to a crystal that really has none."], "values": {"static_permittivity": 22.2, "electronic_permittivity": 4.19, "ionic_permittivity": 18.0, "refractive_index": 2.05, "principal_refractive_indices": [1.996, 1.996, 2.144], "birefringence": 0.148, "reflectance_below_the_gap": 0.118, "electronic_polarisability_Å3_per_formula_unit": 35.4, "static_permittivity_tensor": [[21.7, 0, 0], [0, 21.7, 0], [0, 0, 23.2]], "electronic_permittivity_tensor": [[3.98, 0, 0], [0, 3.98, 0], [0, 0, 4.6]], "born_charges_e": [{"site": "Ba1", "mean": 2.91, "tensor": [[3.07, 0, 0], [0, 3.07, 0], [0, 0, 2.59]]}, {"site": "Ba2", "mean": 2.76, "tensor": [[3.12, 0, 0], [0, 3.12, 0], [0, 0, 2.02]]}, {"site": "Ba3", "mean": 2.77, "tensor": [[3.1, 0, 0], [0, 3.1, 0], [0, 0, 2.1]]}, {"site": "Ba4", "mean": 2.94, "tensor": [[2.61, 0, 0], [0, 2.61, 0], [0, 0, 3.58]]}, {"site": "Ca", "mean": 3.25, "tensor": [[3.14, 0, 0], [0, 3.14, 0], [0, 0, 3.46]]}, {"site": "Mn1", "mean": 3.41, "tensor": [[2.87, 0, 0], [0, 2.87, 0], [0, 0, 4.51]]}, {"site": "Mn2", "mean": 3.09, "tensor": [[2.14, 0, 0], [0, 2.14, 0], [0, 0, 4.99]]}, {"site": "Mo", "mean": 5.87, "tensor": [[5.2, 0, 0], [0, 5.2, 0], [0, 0, 7.21]]}, {"site": "O1", "mean": -2.14, "tensor": [[-2.29, 0.56, 0.08], [0.56, -1.64, -0.05], [0.22, -0.12, -2.5]]}, {"site": "O2", "mean": -2.31, "tensor": [[-2.72, 0.75, -0.87], [0.75, -1.85, 0.5], [-1.32, 0.76, -2.36]]}, {"site": "O3", "mean": -2.34, "tensor": [[-2.57, 0.55, -0.65], [0.55, -1.94, 0.38], [-0.82, 0.47, -2.52]]}, {"site": "O4", "mean": -2.2, "tensor": [[-2.19, 0.48, -0.2], [0.48, -1.63, 0.12], [-0.04, 0.02, -2.78]]}], "infrared_active_frequencies_cm-1": [51, 75, 78, 86, 90, 93, 102, 105, 117, 133, 185, 223, 237, 273, 274, 296, 329, 335, 353, 384, 402, 422, 428, 446, 491, 494, 554, 569, 620, 635, 648, 726, 749, 856], "permittivity_that_each_adds": [2.01, 0.26, 0.13, 1.09, 1.28, 0.19, 1.08, 0.1, 6.09, 1.02, 0.56, 0.14, 0.08, 0.04, 0.84, 0.38, 0.95, 0.0, 0.0, 0.01, 0.0, 0.07, 0.14, 0.01, 0.32, 0.08, 0.26, 0.16, 0.01, 0.28, 0.03, 0.29, 0.05, 0.03], "other_optical_frequencies_cm-1": [57, 127, 162, 245], "highest_polar_longitudinal_frequency_cm-1": 870}, "structure": {"cell": {"a": 5.85, "c": 29.124}, "sites": [["Ba", "3a", 0, 0, 0], ["Ba", "3a", 0, 0, 0.1431], ["Ba", "3a", 0, 0, 0.4052], ["Ba", "3a", 0, 0, 0.5727], ["Ca", "3a", 0, 0, 0.2801], ["Mn", "3a", 0, 0, 0.6873], ["Mn", "3a", 0, 0, 0.7736], ["Mo", "3a", 0, 0, 0.8651], ["O", "9b", 0.1469, 0.8531, 0.7344], ["O", "9b", 0.1581, 0.8419, 0.8947], ["O", "9b", 0.182, 0.818, 0.32], ["O", "9b", 0.1882, 0.8118, 0.4832]], "relaxed_in": "r²SCAN+U (U = 1.7 eV on Mn and 2.7 eV on Mo)", "starting_structure": "a calculated one from the Materials Project"}, "ground_state": {"method": "r²SCAN+U", "program": "dft", "energy_above_hull_meV_per_atom": 11, "magnetic_order": "antiferromagnetic"}, "notes_on_the_results": {"notes": ["Of the 18.0 that the ions add to the mean permittivity, 6.09 comes from the vibration at 117 cm⁻¹ (kinetic energy 45% Ba, 37% O and 12% Mn) and 2.01 from that at 51 cm⁻¹ (65% O, 18% Ba and 11% Mo). The polar vibrations' mean frequency, weighted by what each adds and taken over inverse squares, is 99 cm⁻¹.", "The lowest optical vibration's kinetic energy is 65% O, 18% Ba and 11% Mo, and the highest one's 96% O.", "For comparison, the crystal was relaxed again and calculated wholly in PBEsol, with a U of 3.9 eV on Mn and 4.38 eV on Mo. Its volume there is 1.8% smaller. Its gap on the k-mesh is then 2.07 eV. That gives a mean electronic permittivity of 4.87 and a static one of 27.2, with the lowest vibration at 26 cm⁻¹. That relaxation, and any run in PBEsol with phonons or Berry phases, count in this record's times, but not in its values."]}, "run_times": {"this_property": ["r²SCAN+U finite-difference Γ-point phonons with their ground state (40 atoms, 36 k-points, spin-polarised): 33 min on 16 vCPUs (AMD EPYC).", "r²SCAN+U single point with Berry-phase polarisation, 73 runs (40 atoms, 75 k-points, spin-polarised): 50 s to 2.7 min each on 16 vCPUs, summing to 1.9 h.", "HSE06 single point (40 atoms, 9 k-points, spin-polarised): 55 s on 16 vCPUs (AMD EPYC).", "HSE06 DFPT permittivity and Born charges with their ground state (40 atoms, 9 k-points, spin-polarised): 39 min on 32 vCPUs (AMD EPYC).", "PBEsol+U single point (40 atoms, 16 k-points, spin-polarised): 35 s on 4 vCPUs (AMD EPYC).", "PBEsol+U single point (40 atoms, 80 k-points, spin-polarised): 39 s on 16 vCPUs (AMD EPYC).", "PBEsol+U relaxation (40 atoms, 16 k-points, spin-polarised, 8 steps): 19 s on 16 vCPUs (AMD EPYC).", "PBEsol+U single point with band energies, 2 runs (40 atoms, 80 k-points, spin-polarised): 73 s (bands at 28 k-points) and 98 s (bands at 54 k-points) on 16 vCPUs (AMD EPYC).", "PBEsol+U DFPT Γ-point phonons, permittivity and Born charges with their ground state (40 atoms, 36 k-points, further k-points of its own for the field's response, spin-polarised): 7.4 min on 16 vCPUs (AMD EPYC).", "PBEsol+U DFPT Γ-point phonons with their ground state (40 atoms, 120 k-points, spin-polarised): 59 min on 16 vCPUs (AMD EPYC).", "Together these used 79 vCPU-hours."]}}